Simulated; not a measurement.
{"material": "HfO2 with Sn on 6.25% of the cation sites and uncompensated vacancies on 3.12% of the O sites, stress-free", "series": ["HfO2 with 2 Sn on cation sites and n uncompensated anion vacancies, in a cell of 32 formula units, stress-free: the number n changes", "Fluorite oxides with 2 Sn on cation sites and 2 uncompensated anion vacancies, in a cell of 32 formula units, stress-free: the host changes", "HfO2 with 2 X on cation sites and 2 uncompensated anion vacancies, in a cell of 32 formula units, stress-free: the element X changes", "HfO2 with n Sn on cation sites and 2 uncompensated anion vacancies, in a cell of 32 formula units, stress-free: the number n changes"], "method": "Plane-wave PAW DFT in our DFT code, with static nuclei, in a neutral periodic cell of 32 formula units, Hf30Sn2O62. Structures were searched with the learned potential PET-MAD, which also proposed the steps, and relaxed on r²SCAN+rVV10's forces at the k-point (¼, ¼, ¼). Values in r²SCAN, PBEsol and LDA are each relaxed again in that functional, on its own lattice, and HSE06's are single points on the r²SCAN+rVV10 structures. Energies, gaps and charges are taken on four k-points that include Γ, after a search for lower electronic states, which also tries spin in the main method, and in the others if the gap is narrow. A gap is between the last filled and the first empty level there, a defect's included. The smooth cutoff is centred at 570 eV, or 510 eV in HSE06. The cell's edges are free and its angles held, but for the monoclinic phase's own. The polar phase's long axis is a, its polar and spacer layers alternate along b, and its polar axis is c. Space groups are those of the pure oxides. Each phase was tested for a plateau by relaxing its atoms further, towards 0.001 eV/Å, and then its cell if they moved, and any fall of over 0.5 meV per formula unit was kept. The cations are in one fixed quasi-random arrangement. Coordinations are Hoppe's effective ones, with their weighted bond lengths. Uncompensated vacancies were put in one at a time, and r²SCAN+rVV10 tried each on every distinct site of each stress-free phase. The search for the tetragonal phase leans against forms in which Hf and Zr lose their eighth bond, and of two searches for a sevenfold phase, one that keeps it whole is preferred to one that half collapses. Two cells' levels are lined up by the mean electrostatic potential at their O atoms. There is no vibrational, surface or interface energy.", "known_errors": ["The checks against measurements give mean differences, for r²SCAN+rVV10 unless another method is named. Our marks were set beforehand. A value's is in brackets, and changes between compositions or stresses have to be within 50% of their size, with 80% going the right way.", "The polar phase's lattice constants, against measured ones of HfO2 with Ce, Y or Zr and of ZrO2: 0.6% off on 16 values (mark 1%). This met our marks.", "The HSE06 gap, against a film of Hf0.5Zr0.5O2: 6% too high on 1 value (mark 10%). This met our marks.", "The tetragonal phase's energy over the monoclinic's at 0 K, against the heats of that change in hot HfO2 and ZrO2: 28% too high on 2 values (mark 30%); the change is 98% off. This missed our marks.", "Whether the dopants with which one lab found a high remanent polarisation (Y, La, Sr, Ba, Nd, Sm and Er) favour polar over monoclinic HfO2, at 6.25%, more than those with a low one (Al, Ga, In, Mg, Co and Ni): 42 of 42 pairs go the right way. This met our marks. The order within either group wasn't tested.", "Which way HfO2's phases move with more Y, Sr, Ba, Mg or Ce, against experiment: 5 of 6 go the right way. This met our marks. The wrong one is Mg's.", "Other dopants weren't checked, nor the effects of vacancies or strain.", "VASP's r²SCAN+rVV10 differs by 6% on 23 energies (of 36 meV per formula unit on average).", "In undoped crystals, on 33 energies (of 47 meV per formula unit on average), the differences from the RPA are 6% for r²SCAN+rVV10, 33% for r²SCAN, 13% for PBEsol, 35% for LDA and 50% for HSE06.", "A doped cell's stress-free phases are searched twice, the second time harder. So a lower form may remain.", "Another quasi-random arrangement of the dopants changed 84 energies between phases by 24% on average, and 28 meV per formula unit at most."], "doubts": ["Some of these results are doubtful; see the notes after them."], "energy_over_the_polar_phase_meV_per_formula_unit": {"monoclinic (P2₁/c)": {"r²SCAN+rVV10": -26.8, "r²SCAN": -40.7, "PBEsol": -40.0, "LDA": -31.1, "HSE06": -47.0, "methods_agree_on_the_sign": "yes"}, "antipolar orthorhombic (Pbca)": {"r²SCAN+rVV10": -15.0, "r²SCAN": -10.2, "PBEsol": -12.8, "LDA": -15.5, "HSE06": -6.8, "methods_agree_on_the_sign": "yes"}, "tetragonal (P4₂/nmc)": {"r²SCAN+rVV10": 47.9, "r²SCAN": 47.2, "PBEsol": 44.1, "LDA": 40.1, "HSE06": 41.6, "methods_agree_on_the_sign": "yes"}, "non-polar orthorhombic (Pbcn)": {"r²SCAN+rVV10": 68.4, "r²SCAN": 27.6, "PBEsol": 68.0, "HSE06": 5.9, "methods_agree_on_the_sign": "yes among these, but there is no value in LDA"}}, "lowest_of_these": {"r²SCAN+rVV10": "monoclinic", "r²SCAN": "monoclinic", "PBEsol": "monoclinic", "LDA": "monoclinic", "HSE06": "monoclinic"}, "changes": {"from": "HfO2 with Sn on 6.25% of the cation sites, stress-free", "the monoclinic (P2₁/c) phase's energy over the polar phase's, in meV per formula unit": {"r²SCAN+rVV10": 12.9, "r²SCAN": 16.5, "PBEsol": 15.5, "LDA": 13.2, "HSE06": 18.4, "methods_agree_on_the_sign": "yes"}, "the antipolar orthorhombic (Pbca) phase's energy over the polar phase's, in meV per formula unit": {"r²SCAN+rVV10": 3.5, "r²SCAN": 3.8, "PBEsol": 2.6, "LDA": 2.3, "HSE06": 4.3, "methods_agree_on_the_sign": "yes"}, "the tetragonal (P4₂/nmc) phase's energy over the polar phase's, in meV per formula unit": {"r²SCAN+rVV10": -25.9, "PBEsol": -23.5, "LDA": -22.9, "HSE06": -23.0, "methods_agree_on_the_sign": "yes", "note": "The other case's record lists a doubt on this."}, "the non-polar orthorhombic (Pbcn) phase's energy over the polar phase's, in meV per formula unit": {"r²SCAN+rVV10": 26.6, "r²SCAN": 29.9, "PBEsol": 26.8, "HSE06": 34.4, "methods_agree_on_the_sign": "yes among these, but there is no value in LDA"}, "the polar phase's gap, in eV": {"r²SCAN+rVV10": -1.5, "r²SCAN": -1.48, "PBEsol": -1.23, "LDA": -1.29, "HSE06": -1.96, "methods_agree_on_the_sign": "yes"}, "the polar phase's last filled and first empty levels, in eV": {"HSE06": [1.59, -0.37]}}, "phases": {"polar orthorhombic (Pca2₁)": {"search": "The last vacancy had 63 distinct sites, and r²SCAN+rVV10 refined 6.", "r²SCAN+rVV10": {"a_b_c_A": [5.25, 5.002, 5.062], "volume_per_cation_site_A3": 33.23, "by_element": {"Sn": {"coordination": 4.8, "bond_A": 2.264, "bader_charge_e": 1.45}, "Hf": {"coordination": 6.6, "bond_A": 2.125, "bader_charge_e": 2.72}, "O": {"coordination": 3.4, "bond_A": 2.128, "bader_charge_e": -1.36}}, "mean_anion_shifts_from_fluorite_A": {"tetragonal_along_a": 0.353, "polar_along_c": 0.276, "antipolar_along_c": 0.287}, "rms_shift_from_the_pure_phase_A": 0.11}, "r²SCAN": {"a_b_c_A": [5.268, 5.017, 5.079]}, "PBEsol": {"a_b_c_A": [5.248, 5.004, 5.063]}, "LDA": {"a_b_c_A": [5.2, 4.962, 5.017]}, "gap_eV": {"r²SCAN+rVV10": 2.97, "r²SCAN": 2.97, "PBEsol": 2.52, "LDA": 2.52, "HSE06": 3.62}, "lowest_sites_found": [{"what": "anion vacancy", "bonded_sites": ["Hf", "Hf", "Sn"], "nearest_dopant_A": 2.0, "nearest_vacancy_A": 6.9}, {"what": "anion vacancy", "bonded_sites": ["Hf", "Hf", "Sn"], "nearest_dopant_A": 2.0, "nearest_vacancy_A": 6.9}]}, "monoclinic (P2₁/c)": {"search": "The last vacancy had 63 distinct sites, and r²SCAN+rVV10 refined 6.", "r²SCAN+rVV10": {"a_b_c_A": [5.267, 5.067, 5.176], "angles_deg": [90.0, 90.0, 98.7], "volume_per_cation_site_A3": 34.14, "by_element": {"Sn": {"coordination": 4.0, "bond_A": 2.195, "bader_charge_e": 1.45}, "Hf": {"coordination": 6.6, "bond_A": 2.122, "bader_charge_e": 2.71}, "O": {"coordination": 3.4, "bond_A": 2.124, "bader_charge_e": -1.36}}}, "r²SCAN": {"a_b_c_A": [5.303, 5.093, 5.175], "angles_deg": [90.0, 90.0, 98.9]}, "PBEsol": {"a_b_c_A": [5.279, 5.076, 5.172], "angles_deg": [90.0, 90.0, 99.0]}, "LDA": {"a_b_c_A": [5.222, 5.026, 5.137], "angles_deg": [90.0, 90.0, 98.9]}, "gap_eV": {"r²SCAN+rVV10": 3.32, "r²SCAN": 3.3, "PBEsol": 2.82, "LDA": 2.82, "HSE06": 4.02}, "last_filled_and_first_empty_levels'_shifts_from_the_polar_phase_eV": {"HSE06": [-0.18, 0.22]}, "lowest_sites_found": [{"what": "anion vacancy", "bonded_sites": ["Hf", "Hf", "Sn"], "nearest_dopant_A": 2.1, "nearest_vacancy_A": 7.4}, {"what": "anion vacancy", "bonded_sites": ["Hf", "Hf", "Sn"], "nearest_dopant_A": 2.1, "nearest_vacancy_A": 7.4}]}, "antipolar orthorhombic (Pbca)": {"search": "The last vacancy had 63 distinct sites, and r²SCAN+rVV10 refined 6.", "r²SCAN+rVV10": {"a_b_c_A": [5.224, 4.972, 5.071], "volume_per_cation_site_A3": 32.93, "by_element": {"Sn": {"coordination": 4.9, "bond_A": 2.274, "bader_charge_e": 1.45}, "Hf": {"coordination": 6.7, "bond_A": 2.128, "bader_charge_e": 2.72}, "O": {"coordination": 3.4, "bond_A": 2.131, "bader_charge_e": -1.36}}}, "r²SCAN": {"a_b_c_A": [5.236, 4.989, 5.088]}, "PBEsol": {"a_b_c_A": [5.225, 4.973, 5.072]}, "LDA": {"a_b_c_A": [5.182, 4.93, 5.026]}, "gap_eV": {"r²SCAN+rVV10": 3.1, "r²SCAN": 3.06, "PBEsol": 2.65, "LDA": 2.67, "HSE06": 3.76}, "last_filled_and_first_empty_levels'_shifts_from_the_polar_phase_eV": {"HSE06": [-0.06, 0.08]}, "lowest_sites_found": [{"what": "anion vacancy", "bonded_sites": ["Hf", "Hf", "Sn"], "nearest_dopant_A": 2.0, "nearest_vacancy_A": 6.5}, {"what": "anion vacancy", "bonded_sites": ["Hf", "Hf", "Sn"], "nearest_dopant_A": 2.0, "nearest_vacancy_A": 6.5}]}, "tetragonal (P4₂/nmc)": {"search": "The last vacancy had 63 distinct sites, and r²SCAN+rVV10 refined 6.", "r²SCAN+rVV10": {"a_b_c_A": [5.191, 5.057, 5.062], "volume_per_cation_site_A3": 33.22, "by_element": {"Sn": {"coordination": 4.1, "bond_A": 2.177, "bader_charge_e": 1.45}, "Hf": {"coordination": 6.4, "bond_A": 2.126, "bader_charge_e": 2.73}, "O": {"coordination": 3.3, "bond_A": 2.129, "bader_charge_e": -1.37}}, "rms_shift_from_the_pure_phase_A": 0.26, "share_of_Hf_and_Zr_with_eight_bonds_of_those_that_vacancies_allow": 0.71}, "r²SCAN": {"a_b_c_A": [5.22, 5.071, 5.076]}, "PBEsol": {"a_b_c_A": [5.184, 5.058, 5.064]}, "LDA": {"a_b_c_A": [5.121, 5.015, 5.02]}, "gap_eV": {"r²SCAN+rVV10": 3.29, "r²SCAN": 3.35, "PBEsol": 2.82, "LDA": 2.74, "HSE06": 3.98}, "last_filled_and_first_empty_levels'_shifts_from_the_polar_phase_eV": {"HSE06": [0.2, 0.56]}, "lowest_sites_found": [{"what": "anion vacancy", "bonded_sites": ["Hf", "Hf", "Hf", "Sn"], "nearest_dopant_A": 2.1, "nearest_vacancy_A": 5.7}, {"what": "anion vacancy", "bonded_sites": ["Hf", "Hf", "Hf", "Sn"], "nearest_dopant_A": 2.1, "nearest_vacancy_A": 5.7}]}, "non-polar orthorhombic (Pbcn)": {"search": "The last vacancy had 63 distinct sites, and r²SCAN+rVV10 refined 6.", "r²SCAN+rVV10": {"a_b_c_A": [5.694, 4.905, 5.195], "volume_per_cation_site_A3": 36.27, "by_element": {"Sn": {"coordination": 4.3, "bond_A": 2.203, "bader_charge_e": 1.46}, "Hf": {"coordination": 5.7, "bond_A": 2.074, "bader_charge_e": 2.73}, "O": {"coordination": 2.9, "bond_A": 2.078, "bader_charge_e": -1.37}}}, "r²SCAN": {"a_b_c_A": [5.729, 4.905, 5.218]}, "PBEsol": {"a_b_c_A": [5.697, 4.91, 5.197]}, "gap_eV": {"r²SCAN+rVV10": 3.62, "r²SCAN": 3.57, "PBEsol": 3.11, "HSE06": 4.29}, "last_filled_and_first_empty_levels'_shifts_from_the_polar_phase_eV": {"HSE06": [-0.24, 0.43]}, "lowest_sites_found": [{"what": "anion vacancy", "bonded_sites": ["Hf", "Hf", "Sn"], "nearest_dopant_A": 2.0, "nearest_vacancy_A": 7.2}, {"what": "anion vacancy", "bonded_sites": ["Hf", "Hf", "Sn"], "nearest_dopant_A": 2.0, "nearest_vacancy_A": 7.2}]}}, "r²SCAN+rVV10_structure_of_the_polar_phase": {"cell_A": [[10.499, 0.0, 0.0], [0.0, 10.004, 0.0], [0.0, 0.0, 10.125]], "fractional_positions": {"Sn": "0.9980 0.9727 0.9971; 0.2461 0.4792 0.2569", "Hf": "0.0178 0.0112 0.4994; 0.9848 0.2417 0.2458; 0.9815 0.2443 0.7533; 0.0181 0.5172 0.0026; 0.0170 0.5076 0.4973; 0.9893 0.7389 0.2516; 0.9875 0.7379 0.7364; 0.2328 0.0167 0.2506; 0.2317 0.0067 0.7525; 0.2555 0.2377 0.9881; 0.2675 0.2377 0.5066; 0.2315 0.5114 0.7480; 0.2691 0.7436 0.0023; 0.2676 0.7414 0.4945; 0.5140 0.0147 0.0030; 0.5179 0.0097 0.5019; 0.4952 0.2421 0.2589; 0.4832 0.2455 0.7521; 0.5121 0.5122 0.9976; 0.5171 0.5135 0.4993; 0.4847 0.7459 0.2503; 0.4813 0.7444 0.7486; 0.7390 0.0119 0.2473; 0.7328 0.0131 0.7487; 0.7656 0.2466 0.9991; 0.7698 0.2440 0.5004; 0.7347 0.5099 0.2511; 0.7336 0.5134 0.7520; 0.7560 0.7428 0.0071; 0.7672 0.7443 0.4995", "O": "0.1427 0.1636 0.1348; 0.1180 0.1507 0.3791; 0.1333 0.1456 0.6286; 0.1112 0.1456 0.8778; 0.0556 0.4180 0.1824; 0.1847 0.4094 0.4501; 0.0628 0.4162 0.6844; 0.1823 0.4156 0.9321; 0.1267 0.6617 0.1175; 0.1227 0.6393 0.3701; 0.1316 0.6489 0.6195; 0.1146 0.6513 0.8694; 0.0658 0.9190 0.1945; 0.1865 0.9142 0.4320; 0.0651 0.9125 0.6822; 0.1896 0.9128 0.9325; 0.3849 0.1328 0.1257; 0.3705 0.1074 0.3752; 0.3854 0.1062 0.6270; 0.3637 0.1068 0.8749; 0.4338 0.3414 0.4333; 0.3142 0.3388 0.6879; 0.4282 0.3432 0.9348; 0.3945 0.6243 0.1167; 0.3729 0.6083 0.3728; 0.3811 0.6056 0.6228; 0.3646 0.6082 0.8718; 0.3223 0.8544 0.1771; 0.4352 0.8422 0.4318; 0.3151 0.8404 0.6783; 0.4377 0.8469 0.9254; 0.6361 0.1484 0.1269; 0.6212 0.1458 0.3761; 0.6334 0.1500 0.6255; 0.6099 0.1472 0.8776; 0.5571 0.4144 0.1816; 0.6813 0.4106 0.4285; 0.5655 0.4162 0.6841; 0.6830 0.4175 0.9312; 0.6348 0.6454 0.1269; 0.6202 0.6491 0.3750; 0.6339 0.6480 0.6253; 0.6139 0.6501 0.8760; 0.5700 0.9145 0.1789; 0.6868 0.9137 0.4303; 0.5671 0.9122 0.6793; 0.6909 0.9169 0.9333; 0.8861 0.1087 0.1181; 0.8698 0.1052 0.3725; 0.8843 0.1082 0.6221; 0.8532 0.1240 0.8650; 0.8122 0.3392 0.1829; 0.9333 0.3408 0.4288; 0.8148 0.3461 0.6770; 0.9290 0.3537 0.9279; 0.8797 0.6078 0.1241; 0.8679 0.6065 0.3737; 0.8823 0.6049 0.6230; 0.8670 0.6333 0.8756; 0.8199 0.8421 0.1802; 0.9383 0.8368 0.4368; 0.8187 0.8432 0.6839"}}, "notes_on_the_results": {"doubts": ["In LDA, the Pbcn phase relaxed to a structure nearer to the polar phase. It ended 0.11 Å rms from the pure polar phase, with 0 atoms over 0.7 Å from its sites, and 7% of the way to another variant of it."]}, "run_times": ["one phase's search with PET-MAD, and its r²SCAN+rVV10 relaxations in our DFT code, 3 runs (96 atoms): 221 to 1,006 s each on 4 vCPUs (AMD EPYC).", "one phase's search with PET-MAD, and its r²SCAN+rVV10 relaxations in our DFT code, 7 runs (96 atoms): 161 to 696 s each on 8 vCPUs (AMD EPYC).", "r²SCAN+rVV10 single points in our DFT code with a vacancy on each distinct site, and relaxations with steps from PET-MAD, 10 runs (94 to 95 atoms): 1,209 to 2,815 s each on 8 vCPUs (AMD EPYC).", "tighter r²SCAN+rVV10 relaxations of the phases in our DFT code, 5 runs (94 atoms): 54 to 152 s each on 8 vCPUs (AMD EPYC, Intel Xeon).", "r²SCAN+rVV10 single points in our DFT code, with a search for lower electronic states and Bader charges (94 atoms): 1,854 s on 8 vCPUs (Intel Xeon).", "the phases, bands and saddle relaxed again in r²SCAN, in our DFT code, with steps from PET-MAD (94 atoms): 1,571 s on 8 vCPUs (AMD EPYC).", "tighter r²SCAN relaxations of the phases in our DFT code (94 atoms): 283 s on 8 vCPUs (Intel Xeon).", "r²SCAN single points in our DFT code, with a search for lower electronic states (94 atoms): 930 s on 8 vCPUs (Intel Xeon).", "the phases, bands and saddle relaxed again in PBEsol, in our DFT code, with steps from PET-MAD (94 atoms): 1,650 s on 8 vCPUs (Intel Xeon).", "tighter PBEsol relaxations of the phases in our DFT code (94 atoms): 194 s on 8 vCPUs (Intel Xeon).", "PBEsol single points in our DFT code, with a search for lower electronic states (94 atoms): 286 s on 8 vCPUs (Intel Xeon).", "the phases, bands and saddle relaxed again in LDA, in our DFT code, with steps from PET-MAD (94 atoms): 2,761 s on 8 vCPUs (AMD EPYC).", "tighter LDA relaxations of the phases in our DFT code (94 atoms): 158 s on 8 vCPUs (AMD EPYC).", "LDA single points in our DFT code, with a search for lower electronic states (94 atoms): 218 s on 8 vCPUs (Intel Xeon).", "HSE06 single points in our DFT code, with a search for lower electronic states, 2 runs (94 atoms): 77 to 90 s each on one H100.", "r²SCAN+rVV10 single points in our DFT code, with a search for lower electronic states (94 atoms): 387 s on 16 vCPUs (Intel Xeon)."]}